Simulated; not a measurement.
{"formula": "BaMoO4", "space_group": "I4_1/a", "property": "the optical frequencies, with the atoms that move in each", "method": {"name": "lattice dynamics at Γ, starting from the crystal as relaxed in revTPSS", "program": "VASP 6.6.1", "run_in": "revTPSS", "as_run": ["VASP calculated the vibrations at Γ from displacements in revTPSS, for the relaxed crystal."], "in_general": "The harmonic frequencies at the zone centre of the primitive cell are calculated in the ground state's own method and magnetic order, for a metal or an insulator. They leave out the longitudinal shift, anharmonicity and the rest of the zone, so they can't show that a crystal is stable. Against 15 or more crystals' measurements, r²SCAN's and HSE06's highest frequency was typically 2 or 3% off, more if soft. Our DFT code gives the force constants, or VASP the forces on displaced atoms, from which our own scripts take them. The scripts impose the crystal's symmetry and the acoustic sum rule, and find the modes."}, "notes": ["VASP calculated the vibrations at Γ from displacements in revTPSS, for the relaxed crystal."], "values": {"lowest_optical_vibration_at_Γ_in_cm⁻¹": 72, "highest_vibration_at_Γ_without_the_longitudinal_shift_in_cm⁻¹": 881}, "structure": {"origin_choice": 2, "cell": {"a": 5.626, "c": 12.772}, "sites": [["Ba", "4a", 0, 0.25, 0.125], ["Mo", "4b", 0, 0.25, 0.625], ["O", "16f", 0.1216, 0.0171, 0.7028]], "relaxed_in": "revTPSS", "starting_structure": "a measured one from the Crystallography Open Database"}, "notes_on_the_results": {"notes": ["Optical vibrations at Γ in cm⁻¹, each with the element that has the largest share of its kinetic energy: 72 (56% Mo), 78 (×2, 68% Ba), 98 (×2, 64% O), 105 (×2, 39% Mo), 122 (53% Ba), 127 (79% Ba), 137 (×2, 55% O), 145 (100% O), 188 (×2, 83% O), 196 (100% O), 271 (86% O), 307 (×2, 82% O), 311 (100% O), 314 (100% O), 336 (92% O), 348 (×2, 89% O), 360 (97% O), 363 (100% O), 779 (×2, 78% O), 782 (81% O), 793 (×2, 78% O), 820 (78% O), 881 (100% O), 881 (100% O). In a polar crystal these are the transverse frequencies.", "Each element's frequency in cm⁻¹, if one of its atoms moved in every primitive cell, all in step, with the other atoms held, as a root mean square over sites and directions: Ba 97, Mo 395 and O 485. The root mean square of all the frequencies at Γ, with the three acoustic ones as zero, is 429 cm⁻¹."]}, "run_times": {"this_calculation": ["VASP, revTPSS forces in one displaced cell for Γ phonons, 10 runs (12 atoms, 4×4×4 k-mesh): 2.1 to 4.4 min each on 16 vCPUs, summing to 33 min."]}}